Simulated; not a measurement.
{"formula": "Ca4BiAsBr2", "space_group": "P2/m", "property": "electric field gradients and quadrupole couplings", "method": {"name": "r²SCAN+rVV10", "program": "dft", "known_error": "In our tests on 74 crystals, 83 quadrupole couplings of various elements lay typically 10% from the measured ones, and within 25% four times in five, though small ones can be far off."}, "notes": ["The gradients are for atoms at rest. Vzz is the tensor's principal value of largest size. A coupling is the size of eQVzz/h, for the isotope's tabulated quadrupole moment Q (Stone, IAEA, INDC(NDS)-0833, 2021, and for Bi arXiv:2503.19488). A site's number counts its element's sites in the structure's order. The gradients are calculated with harder PAW data than usual, which can change the gradients at elements other than Bi by about a tenth.", "Spin–orbit coupling is left out, which can move the gradients at and beside Bi. In our tests it moved some heavy elements' by next to nothing, and Bi's in Bi₂Se₃ by over half.", "The remaining notes are on the crystal's structure and ground state.", "Without spin–orbit coupling, the gap in r²SCAN+rVV10 of a compound of Pb, Bi or Po can be far wider than the real one, as it is in PbTe and Bi₂Te₃.", "With spin–orbit coupling a gap in r²SCAN+rVV10 is usually too narrow, so it needn't be nearer the real one than the gap without."], "values": {"sites": {"Ca1": {"Vzz_1e21_V_per_m2": 1.78, "asymmetry": 0.19, "isotope": "43Ca", "quadrupole_coupling_size_MHz": 1.76, "highest_NQR_line_MHz": 0.376}, "Ca2": {"Vzz_1e21_V_per_m2": 1.84, "asymmetry": 0.16, "isotope": "43Ca", "quadrupole_coupling_size_MHz": 1.81, "highest_NQR_line_MHz": 0.388}, "Bi": {"Vzz_1e21_V_per_m2": 12.6, "asymmetry": 0.66, "Vzz_axis": "at 56° to its shortest bond (to Ca)", "isotope": "209Bi", "quadrupole_coupling_size_MHz": 129, "highest_NQR_line_MHz": 20.7}, "As": {"Vzz_1e21_V_per_m2": 4.32, "asymmetry": 0.6, "isotope": "75As", "quadrupole_coupling_size_MHz": 32.5, "highest_NQR_line_MHz": 17.2}, "Br1": {"Vzz_1e21_V_per_m2": -6.62, "asymmetry": 0.55, "isotope": "79Br", "quadrupole_coupling_size_MHz": 49.4, "highest_NQR_line_MHz": 25.9}, "Br2": {"Vzz_1e21_V_per_m2": -4.52, "asymmetry": 0.68, "isotope": "79Br", "quadrupole_coupling_size_MHz": 33.7, "highest_NQR_line_MHz": 18.1}}}, "structure": {"cell": {"a": 7.492, "b": 4.43, "c": 7.72, "beta": 110.22}, "sites": [["Ca", "2m", 0.2152, 0, 0.7273], ["Ca", "2n", 0.2202, 0.5, 0.2554], ["Bi", "1a", 0, 0, 0], ["As", "1f", 0, 0.5, 0.5], ["Br", "1e", 0.5, 0.5, 0], ["Br", "1g", 0.5, 0, 0.5]], "relaxed_in": "r²SCAN+rVV10", "starting_structure": "a calculated one from the Alexandria database"}, "ground_state": {"method": "r²SCAN+rVV10", "program": "dft", "energy_above_hull_meV_per_atom": 73, "magnetic_order": "none"}, "notes_on_the_results": {"notes": ["By Löwdin's projections, Bi's p orbital along the axis of Vzz holds 1.46 electrons, and the two across it 1.43 each on average. These counts move charge from anions to cations, so they compare only between sites with like neighbours, and to about 0.03 electron. In our tests an imbalance of under 0.2 electron followed the gradient poorly."]}, "run_times": {"this_property": ["r²SCAN+rVV10 single point with electric field gradients (8 atoms, 168 k-points, 800 eV cutoff): 72 s on 4 vCPUs (Intel Xeon).", "r²SCAN+rVV10 single point (8 atoms, 168 k-points): 30 s on 4 vCPUs (Intel Xeon).", "Together these used 6.8 vCPU-minutes."]}}